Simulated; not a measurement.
{"formula": "AlRhO4", "space_group": "I4_1md", "property": "orbital make-up of the electronic states", "method": {"name": "r²SCAN, with Löwdin's projections of the states", "program": "our DFT code", "known_error": "In our tests on 61 crystals, our DFT code and VASP agreed within 0.05 eV on a centre and 1 point on a share nine times in ten, but another choice of orbitals often changes a share by 10 to 60% of itself, and typically moves a centre by 0.1 eV, or by 0.3 for an early metal's d and 0.7 for a metal's p."}, "notes": ["Our DFT code projects the states on free atoms' orbitals, made orthogonal by Löwdin's method, and our own script averages over energy, so counts and shares are approximate.", "A shell's centre is the mean energy of the middle 80% of its filled states, over all its element's atoms, and its marks are the means around their 10% and 90% points. Its count includes its share of the bonds, so a formally empty shell has one too.", "What a shell has below the lowest energy that is counted, as in the 2s bands of N, O and F, is left out, so its count can be short.", "Energies are from the Fermi level, and states are counted down to −12 eV. A shell may have gaps between its marks, so its centre is a mean and needn't be a level. Weight in a distant band can pull a mark far out, and the centre too.", "Densities of states are of both spins, and are converged to about 5%, except beside narrow peaks and in dips. Those at the Fermi level are averaged over about 0.1 eV, so beside a steep edge they take in its tail.", "The rest of the states lies in shells that aren't named, such as most elements' outer s, or in no orbital, as between the atoms. Most metals' empty p shells aren't projected on, so their neighbours' counts and shares take in part of that weight.", "The remaining notes are on the crystal's structure and ground state.", "Without a U, r²SCAN can turn an insulating oxide or halide with moments into a metal.", "r²SCAN can give a metal moments that are too large, or that the real one lacks, and can choose the wrong order."], "caution": "The crystal's structure or ground state is in some doubt; see the notes after the results.", "structure": {"cell": {"a": 6.265, "c": 5.898}, "sites": [["Al", "4a", 0, 0, 0], ["Rh", "4a", 0, 0, 0.4871], ["O", "8b", 0, 0.1939, 0.7482], ["O", "8b", 0, 0.1989, 0.2347]], "relaxed_in": "r²SCAN", "starting_structure": "a calculated one from the Alexandria database"}, "values": {"filled_shells": {"Al 3p": {"electrons_per_atom": 0.6, "centre_eV": -4.72, "lower_mark_eV": -7.0, "upper_mark_eV": -1.8}, "Rh 4d": {"electrons_per_atom": 6.8, "centre_eV": -3.86, "lower_mark_eV": -7.1, "upper_mark_eV": -0.7}, "O 2p": {"electrons_per_atom": 4.9, "centre_eV": -3.58, "lower_mark_eV": -6.7, "upper_mark_eV": -1.0}}, "states_at_the_fermi_level_per_eV_per_atom": 0.15, "mean_states_per_eV_per_atom_in_ranges_from_the_fermi_level": {"−1.5 to 0 eV": 0.6, "−0.3 to 0 eV": 0.25, "0 to 0.3 eV": 0.31, "0 to 1.5 eV": 0.22}, "shares_at_the_fermi_level_percent": {"O 2p": 59, "Rh 4d": 39, "Al 3p": 1, "the rest": 2}, "states_at_the_fermi_level_per_eV_per_atom_of_its_element": {"Al 3p": 0.005, "Rh 4d": 0.34, "O 2p": 0.13}}, "ground_state": {"method": "r²SCAN", "program": "our DFT code", "energy_above_hull_meV_per_atom": 73, "magnetic_order": "antiferromagnetic"}, "notes_on_the_results": {"notes": ["Within 1.5 eV of the Fermi level the density of states, per eV and atom and averaged over about 0.1 eV, is highest (0.97) at −0.70 eV. Within 1.5 eV of the Fermi level it is lowest (0.000) at the upper end of that range.", "The remaining notes are on the crystal's structure and ground state.", "The ground state leaves out spin–orbit coupling, which is strong on Rh, and can change or remove the moments, and with them the order and any gap."]}, "run_times": {"this_property": ["Our DFT code, r²SCAN single point with density of states (24 atoms, 196 k-points, 1,352-point k-mesh for the density of states, spin-polarised): 2.4 min on 16 vCPUs (AMD EPYC)."]}}